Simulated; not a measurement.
{"formula": "Pt5AgP2", "space_group": "Immm", "property": "electric field gradients and quadrupole couplings", "method": {"name": "r²SCAN", "program": "dft", "known_error": "In our tests on 74 crystals, 83 quadrupole couplings of various elements lay typically 10% from the measured ones, and within 25% four times in five, though small ones can be far off."}, "notes": ["The gradients are for atoms at rest. Vzz is the tensor's principal value of largest size. A site's number counts its element's sites in the structure's order.", "Spin–orbit coupling is left out, which can move the gradients at and beside Pt. In our tests it moved some heavy elements' by next to nothing, and Bi's in Bi₂Se₃ by over half."], "caution": "Some of these results are doubtful; see the notes after them.", "structure": {"cell": {"a": 3.692, "b": 6.847, "c": 10.053}, "sites": [["Pt", "2a", 0, 0, 0], ["Pt", "8l", 0, 0.2657, 0.3583], ["Ag", "2d", 0.5, 0, 0.5], ["P", "4i", 0, 0, 0.2289]], "relaxed_in": "r²SCAN", "starting_structure": "a calculated one from the Alexandria database"}, "values": {"sites": {"Pt1": {"Vzz_1e21_V_per_m2": null}, "Pt2": {"Vzz_1e21_V_per_m2": null}, "Ag": {"Vzz_1e21_V_per_m2": 3.83, "asymmetry": 0.2, "Vzz_axis": "along c"}, "P": {"Vzz_1e21_V_per_m2": 6.02, "asymmetry": 0.3}}}, "ground_state": {"method": "r²SCAN", "program": "dft", "energy_above_hull_meV_per_atom": 86, "magnetic_order": "none"}, "notes_on_the_results": {"notes": ["In 10²¹ V/m², Vzz comes out as +1.69 (asymmetry 0.04) at Pt1 and +10.9 (asymmetry 0.52) at Pt2. That isn't given as a value, since it's what is left of large parts that cancel, on which our codes have disagreed.", "By Löwdin's projections, Ag's d orbitals hold 9.85 electrons, and dxy + dx²−y² − (dxz + dyz)/2 − dz² is −0.03, with z along the axis of Vzz. These counts move charge from anions to cations, so they compare only between sites with like neighbours, and to about 0.03 electron. A positive imbalance makes Vzz more positive, but uneven p orbitals, which aren't counted, often outweigh it.", "At P, a coarser mesh of k-points may change the gradient by up to a quarter, or by 0.04 × 10²¹ V/m² where it is small."]}, "run_times": {"this_property": ["r²SCAN single point with electric field gradients, 2 runs (8 atoms): 17 s (1,600 k-points) and 35 s (3,072 k-points) on 16 vCPUs (Intel Xeon).", "r²SCAN single point (8 atoms, 675 k-points): 23 s on 4 vCPUs (AMD EPYC).", "Together these used 15 vCPU-minutes."]}}